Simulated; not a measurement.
{"formula": "Bi2Se3", "space_group": "R-3m", "property": "shifts of the vibrations at Γ with pressure", "method": {"name": "harmonic modes at Γ, from force constants by displacements in r²SCAN+rVV10, in cells with 2% less and more volume, with the shape and atoms relaxed", "program": "The DFT code, with our own scripts for the modes and their slopes", "known_error": "In our tests on 14 insulators without moments, half of 62 measured slopes, all under 10 cm⁻¹ per GPa, were met within 0.4, and nine in ten within 1.1."}, "notes": ["A Grüneisen parameter is −d ln ν/d ln V, and a slope is that times the frequency over the bulk modulus, both at zero pressure and 0 K.", "Under 50 cm⁻¹ neither a Grüneisen parameter nor a slope counts as a value, since a small error in the forces can change them much.", "In our tests, two codes' Grüneisen parameters differed by up to 0.15 for lines above 170 cm⁻¹, and mostly by up to 0.4 for those from 90 to 150, and none under 90 was compared. For a line near 90 cm⁻¹ that pressure softens fast, they were −5.9 and −4.4.", "Polar modes are taken at their transverse frequencies.", "The vibrations are calculated without spin–orbit coupling, which can shift them with such heavy atoms.", "The remaining notes are on the crystal's structure and ground state.", "Without spin–orbit coupling, the gap in r²SCAN+rVV10 of a compound of Pb, Bi or Po can be far wider than the real one, as it is in PbTe and Bi₂Te₃.", "With spin–orbit coupling a gap in r²SCAN+rVV10 is usually too narrow, so it needn't be nearer the real one than the gap without."], "values": {"highest_mode_slope_cm-1_per_GPa": 3.1, "highest_mode_gruneisen_parameter": 0.53, "least_gruneisen_parameter_of_modes_from_50_cm-1": 0.2, "modes": [{"frequency_cm-1": 40, "symmetry": "Eg", "allowed_in": "Raman", "gruneisen_parameter": null, "slope_cm-1_per_GPa": null, "kinetic_energy_and_motion": "Bi 84%, Se 16%"}, {"frequency_cm-1": 73, "symmetry": "A1g", "allowed_in": "Raman", "gruneisen_parameter": 1.7, "slope_cm-1_per_GPa": 4.0, "kinetic_energy_and_motion": "Bi 68%, Se 32%"}, {"frequency_cm-1": 78, "symmetry": "Eu", "allowed_in": "infrared", "gruneisen_parameter": 2.0, "slope_cm-1_per_GPa": 4.9, "kinetic_energy_and_motion": "Se 67%, Bi 33%; stretches Bi–Se"}, {"frequency_cm-1": 136, "symmetry": "Eu", "allowed_in": "infrared", "gruneisen_parameter": 0.5, "slope_cm-1_per_GPa": 2.2, "kinetic_energy_and_motion": "Se 97%"}, {"frequency_cm-1": 137, "symmetry": "Eg", "allowed_in": "Raman", "gruneisen_parameter": 1.1, "slope_cm-1_per_GPa": 4.9, "kinetic_energy_and_motion": "Se 84%, Bi 16%"}, {"frequency_cm-1": 150, "symmetry": "A2u", "allowed_in": "infrared", "gruneisen_parameter": 0.2, "slope_cm-1_per_GPa": 1.1, "kinetic_energy_and_motion": "Se 92%; stretches Bi–Se"}, {"frequency_cm-1": 170, "symmetry": "A2u", "allowed_in": "infrared", "gruneisen_parameter": 0.3, "slope_cm-1_per_GPa": 1.6, "kinetic_energy_and_motion": "Se 72%, Bi 28%"}, {"frequency_cm-1": 183, "symmetry": "A1g", "allowed_in": "Raman", "gruneisen_parameter": 0.53, "slope_cm-1_per_GPa": 3.1, "kinetic_energy_and_motion": "Se 68%, Bi 32%"}], "bulk_modulus_GPa": 31, "percent_change_of_axes_for_1_percent_of_volume": {"a": 0.16, "c": 0.68}}, "measured": ["The measured highest Raman-active phonon that isn't an LO mode is 178 cm⁻¹, at 4 K, by Raman scattering, on a single crystal (Tian et al., Physical Review B, 2017).", "A measured frequency includes anharmonicity, which a harmonic one leaves out, and a mode that the measurement doesn't see can lie higher.", "Measured: bulk modulus 32.9 GPa (powder, equation-of-state fit)."], "structure": {"cell": {"a": 4.144, "c": 29.347}, "sites": [["Bi", "6c", 0, 0, 0.3992], ["Se", "3a", 0, 0, 0], ["Se", "6c", 0, 0, 0.2145]], "relaxed_in": "r²SCAN+rVV10", "starting_structure": "a measured one from the Crystallography Open Database"}, "ground_state": {"method": "r²SCAN+rVV10", "program": "dft", "energy_above_hull_meV_per_atom": 0, "magnetic_order": "none"}, "notes_on_the_results": {"notes": ["This crystal's measured slopes, matched by symmetry and frequency, are from Bera et al. (arXiv:1602.05854; a straight line up to 2.4 GPa). A measured slope is often that of a straight line over several GPa, which can differ much from the slope at zero pressure, and from one experiment to another.", "A separate calculation of its harmonic spectrum, by frozen waves, found no imaginary mode at its own wavevectors."]}, "run_times": {"this_property": ["r²SCAN+rVV10 relaxation in a fixed cell, 7 runs (5 atoms, 338 k-points): from 10 s (3 steps) to 21 s (4 steps) on 16 vCPUs, summing to 90 s.", "r²SCAN+rVV10 finite-difference Γ-point phonons with their ground state, 4 runs (5 atoms): from 53 s (338 k-points) to 83 s (1,058 k-points) on 16 vCPUs (AMD EPYC), summing to 4.8 min.", "Together these used 1.7 vCPU-hours."]}}